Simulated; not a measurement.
{"formula": "NaAgO", "space_group": "I4/mmm", "property": "electric field gradients and quadrupole couplings", "method": {"name": "r²SCAN", "program": "dft", "known_error": "In our tests on 74 crystals, 83 quadrupole couplings of various elements lay typically 10% from the measured ones, and within 25% four times in five, though small ones can be far off."}, "notes": ["The gradients are for atoms at rest. Vzz is the tensor's principal value of largest size. A coupling is the size of eQVzz/h, for the isotope's tabulated quadrupole moment Q (Stone, IAEA, INDC(NDS)-0833, 2021).", "The remaining notes are on the crystal's structure and ground state.", "r²SCAN puts Cu's and Ag's filled d levels too high, so such a compound's gap is typically 0.8 to 1.5 eV too narrow, and can close."], "structure": {"cell": {"a": 9.426, "c": 4.6}, "sites": [["Na", "8i", 0.3405, 0, 0], ["Ag", "8h", 0.3421, 0.3421, 0], ["O", "8j", 0.1903, 0.5, 0]], "relaxed_in": "r²SCAN", "starting_structure": "a measured one from the Crystallography Open Database"}, "values": {"sites": {"Na": {"Vzz_1e21_V_per_m2": -1.82, "asymmetry": 0.56, "Vzz_axis": "along c (towards a neighbouring O)", "isotope": "23Na", "quadrupole_coupling_size_MHz": 4.58, "highest_NQR_line_MHz": 2.41}, "Ag": {"Vzz_1e21_V_per_m2": -20.9, "asymmetry": 0.13}, "O": {"Vzz_1e21_V_per_m2": -7.85, "asymmetry": 0.02, "isotope": "17O", "quadrupole_coupling_size_MHz": 4.86, "highest_NQR_line_MHz": 1.46}}}, "ground_state": {"method": "r²SCAN", "program": "dft", "energy_above_hull_meV_per_atom": 0, "magnetic_order": "none"}, "run_times": {"this_property": ["r²SCAN single point with electric field gradients (12 atoms, 180 k-points): 8 s on 4 vCPUs (AMD EPYC)."]}}